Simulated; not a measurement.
{"formula": "Y2SiO5", "space_group": "P2_1/c", "property": "point defect", "of": {"defect": "P on Si's site"}, "method": {"name": "DD-RSH-CAM supercell at one k-point, with the atoms held where r²SCAN left them after a search in PBEsol, and corrected for its size", "program": "VASP 6.6.1, with our DFT code for the band gap and the permittivities, and pydefect 0.10.1 for the correction", "known_error": "Seventeen donors' levels were 0.19 eV from measured ones on average, but the six deeper than 0.1 eV were 0.4 off and the worst 1.7."}, "notes": ["Charges from +1 to −3 were calculated, in a supercell of 64 atoms whose images lie 9.6 Å apart. There, at one mean-value k-point, away from Γ, VASP relaxed 19 defect structures with PBEsol, and then, with r²SCAN, the best at each charge that the defect held. A relaxation stops, often at its first step in the second functional, once it is predicted to gain under 4 meV more in the first or 8 meV in the second, and that gain is counted. One that runs out of steps may have up to 50 meV left. The size correction (after Kumagai and Oba) uses a static permittivity of 12.0 to 13.8 by axis.", "Only the nearest neighbours are listed, so longer bonds may be left out.", "In our tests on nine oxides of Zn, Cd or main-group metals, DD-RSH-CAM's gap was always wider than the measured one, by 0.7 eV on average. So this gap may be too wide, and levels may lie nearer one edge or both than is given.", "The remaining notes are on the crystal's structure and ground state.", "The gap in r²SCAN is typically 20 to 30% too narrow, by our tests."], "caution": "Some of these results are doubtful; see the notes after them.", "values": {"host_band_gap_eV": 8.17, "stable_charges": null, "transition_levels": [{"charges": "+1/-1", "above_valence_band_eV": 6.42, "below_conduction_band_eV": 1.76}, {"charges": "-1/-3", "above_valence_band_eV": null, "below_conduction_band_eV": null}]}, "structure": {"cell": {"a": 9.051, "b": 6.872, "c": 6.689, "beta": 106.13}, "sites": [["Y", "4e", 0.0268, 0.1253, 0.2325], ["Y", "4e", 0.3763, 0.1394, 0.0621], ["Si", "4e", 0.2995, 0.5884, 0.0277], ["O", "4e", 0.1153, 0.6352, 0.9922], ["O", "4e", 0.1139, 0.119, 0.94], ["O", "4e", 0.292, 0.0713, 0.3404], ["O", "4e", 0.3747, 0.0487, 0.728], ["O", "4e", 0.3961, 0.7188, 0.5216]], "relaxed_in": "r²SCAN", "starting_structure": "a calculated one from the Open Quantum Materials Database"}, "ground_state": {"method": "r²SCAN", "program": "our DFT code", "energy_above_hull_meV_per_atom": 12, "magnetic_order": "none"}, "notes_on_the_results": {"notes": ["VASP then ran DD-RSH-CAM on five of the defect's structures and on the perfect cell, with the atoms held. Those are the states that were stable in r²SCAN or might become so, and the hybrid hasn't tested any other charge. The valence-band top is the perfect cell's highest level, moved by r²SCAN's step from its k-point to the true top, and the gap of 8.2 eV is DD-RSH-CAM's by our DFT code. DD-RSH-CAM's share of exact exchange falls from 100% at short range to 28% at long range, which is the inverse of the crystal's electronic permittivity, and is half way between at 0.3 Å.", "The study in r²SCAN has these doubts. At a charge of −3, but for the move of the conduction-band bottom to HSE06's, electrons are bound hardly more deeply than in the perfect crystal, if at all, and may lie on the host. So that charge isn't counted. Whether a charge more negative than −1 is stable isn't known, since that turns on an energy that this method can't give. The hybrid ran only on its structures, so a level beside a charge of −3 isn't settled here either.", "As the Fermi level rises through the gap, the defect's charge seems to go from +1 to −1, then −3. (+1/−1) lies 6.42 eV above the valence-band top and 1.76 eV below the conduction-band bottom. It takes more than one electron at once (negative U), and there the charge 0 lies 0.92 eV higher. (−1/−3) isn't settled, and came out 7.64 eV above the valence-band top and 0.53 eV below the conduction-band bottom. It takes more than one electron at once, but there the charge −2 lies 0.05 eV higher, so near that a negative U isn't shown.", "Counting from the valence-band top, the study from r²SCAN's energies, in HSE06's gap of 6.5 eV, has (+1/−1) at 5.06 eV; (−1/−3) at 6.28 eV. That puts (+1/−1) 1.46 eV and (−1/−3) 0.23 eV below HSE06's conduction-band bottom. Not all of that study's levels are settled.", "At a charge of +1, it has 4 O at 1.51 to 1.56 Å, where Si had 4 O at 1.59 to 1.65 Å. At a charge of −1, it has 3 O at 1.57 to 1.62 Å, where Si had 4 O at 1.59 to 1.65 Å (of which 1 O is now 2.98 Å away), and lies 1.1 Å off the site. At a charge of −3, it has 2 O at 1.66 to 1.74 Å, where Si had 4 O at 1.59 to 1.65 Å (of which 2 O are now 2.43 to 2.60 Å away), and lies 0.6 Å off the site, and one O atom has moved 1.4 Å off its site.", "At a charge of −2, DD-RSH-CAM leaves a force of 1.1 eV/Å, net of any in the perfect cell, on an atom of a localised state that misses being stable by 0.05 eV, so that state might gain up to some tenths of an eV by relaxing.", "The remaining notes are on the crystal's structure and ground state.", "The crystal lies 12 meV per atom above another structure of this formula, a measured one (COD 1542007) in space group C2/c."]}, "run_times": {"this_property": ["Our DFT code, r²SCAN DFPT permittivity and Born charges with their ground state (32 atoms, 24 k-points, further k-points of its own for the field's response): 18 s on 16 vCPUs (AMD EPYC).", "Our DFT code, RPA@r²SCAN dielectric matrix at one q-point with its ground state (32 atoms, 2 k-points, 1,667 empty bands, 150 eV screening cutoff): 61 s on 16 vCPUs (AMD EPYC).", "Our DFT code, DD-RSH-CAM single point (32 atoms, 18 k-points): 80 s on 16 vCPUs (AMD EPYC).", "Our DFT code, DD-RSH-CAM's screened stand-in single point with band energies (32 atoms, 18 k-points, bands at 2 k-points): 2.0 min on 16 vCPUs (AMD EPYC).", "Our DFT code, r²SCAN single point (32 atoms, 24 k-points): 12 s on 4 vCPUs (AMD EPYC).", "Our DFT code, HSE06 single point with band energies (32 atoms, 18 k-points, bands at 2 k-points): 91 s on 16 vCPUs (AMD EPYC).", "Our DFT code, r²SCAN single point with band energies (32 atoms, 54 k-points, bands at 4 k-points): 13 s on 16 vCPUs (AMD EPYC).", "Our DFT code, r²SCAN DFPT Γ-point phonons, permittivity and Born charges with their ground state (32 atoms, 24 k-points, further k-points of its own for the field's response): 72 s on 16 vCPUs (AMD EPYC).", "pydefect, finite-size charge corrections, 32 runs: 2 to 5 s each on 4 vCPUs (AMD EPYC), summing to 86 s.", "Its runs, timed or not, include those on the perfect crystal, and the semilocal search for the defect's structures."]}}